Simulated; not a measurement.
{"formula": "Li6Ac2O5(O2)", "space_group": "P-1", "property": "band gap", "method": {"name": "HSE06, without phonons or spin–orbit coupling, but for the values that name the coupling", "program": "dft", "known_error": "In our tests on crystals other than halides to which it gave 4 to 6 eV, HSE06 missed 14 measured band gaps by 0.4 eV on average, nearly always too narrow, and 28 edges of absorption by as much, either way."}, "notes": ["HSE06's band edges were sought on its k-mesh, at points where the ground state's bands lie at or near their edges, and where its own levels pointed to a narrower gap. So a place that symmetry doesn't fix is usually taken from those bands, and is only rough.", "The change that spin–orbit coupling makes to the gap is from HSE06 made self-consistent with it.", "Coordinates of k are in the reciprocal axes of the conventional cell."], "structure": {"cell": {"a": 5.379, "b": 5.994, "c": 6.132, "alpha": 85.61, "beta": 84.58, "gamma": 64.44}, "sites": [["Li", "2i", 0.1476, 0.1606, 0.7753], ["Li", "2i", 0.3194, 0.6776, 0.0801], ["Li", "2i", 0.4803, 0.3473, 0.5968], ["Ac", "2i", 0.1112, 0.2594, 0.2596], ["O", "1a", 0, 0, 0], ["O", "2i", 0.1907, 0.6099, 0.3871], ["O", "2i", 0.3014, 0.3832, 0.8936], ["O", "2i", 0.4104, 0.9463, 0.563]], "relaxed_in": "r²SCAN", "starting_structure": "a calculated one from the Open Quantum Materials Database"}, "values": {"band_gap_eV": 5.09, "gap_type": "indirect", "valence_top_at": "zone-boundary point k = (0.5, 0.5, 0)", "conduction_bottom_at": "near k = (0.22, 0.2, −0.23)", "least_direct_gap_eV": 5.26, "least_direct_gap_at": "near k = (0.14, 0.32, −0.38)", "band_gap_with_spin_orbit_eV": 5.02, "least_direct_gap_with_spin_orbit_eV": 5.2}, "ground_state": {"method": "r²SCAN", "program": "dft", "energy_above_hull_meV_per_atom": 40, "band_gap_eV": 3.79, "band_gap_with_spin_orbit_eV": 3.75, "magnetic_order": "none"}, "run_times": {"this_property": ["HSE06 single point with band energies, 2 runs (15 atoms): 13 s (3×3×3 k-mesh, bands at 3 k-points) and 22 s (36 k-points, bands at 12 k-points) on 16 vCPUs (Intel Xeon).", "HSE06+SOC single point with band energies (15 atoms, 3×3×3 k-mesh, bands at 3 k-points): 6.4 min on 32 vCPUs (AMD EPYC).", "Together these used 3.6 vCPU-hours."]}}